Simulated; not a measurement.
{"material": "amorphous SiO₂/largely crystalline HfO₂ with an oxide layer of 75% Y and 25% W", "family": "dipole layers between amorphous silica and largely crystalline hafnia", "design": {"dopant": "Y", "codopant": "W", "share": 25}, "added_cations_1e14_per_cm2": {"W": 1.81, "Y": 5.44}, "method": "Learned potentials made this structure. NEP89 quenched the two films, and PET-MAD relaxed them, and then, with every mass set to 25 u, melted the middle of the stack at 5000 K, held it at 3200 K for 4.5 ps, cooled it to 1400 K in 9 ps and then to 100 K, and relaxed it. r²SCAN at 500 eV (PAW, Γ point, dipole correction) then relaxed it for up to 12 steps, towards 0.12 eV/Å. Atoms tagged 0 stayed where the potentials put them, and those tagged 2 moved as one body. The undoped stacks' and crystalline oxides' values were calculated beforehand in the DFT code, with the same PAW files. A threshold shift is the vacuum step of a blank, which is the same stack with a layer of HfO₂, less this stack's.", "check_against_measurements": "This method missed its check: for six elements, differences between mean shifts were 0.32 V off, where 0.25 was allowed and predicting no change gives 0.44. That supports a large change's direction, and not its size. The other quantities are unchecked. No measured shift was compared for W. Measured with Y alone, in other stacks: −0.14 V for 0.1 nm of its oxide, and −0.22 V for 0.7 nm (Zheng et al., IEEE Transactions on Electron Devices, 2022).", "limits": "There is no silicon channel, gate metal or fixed charge, and the layer was put at the interface by hand. The potentials have no explicit long-range electrostatics. PET-MAD's energies favour large dipoles more than r²SCAN's do, so it probably exaggerates differences between layers. The slab's free faces can set its gap. The melt's height is fixed by an assumed volume for each oxide, which the added thickness mostly repeats.", "note": "This is one small glass. Its step scatters from glass to glass by 0.6 to 1.2 V, depending on the layer, so only the mean of many is a prediction. A state's shares are as the DFT code divides it among the atoms, and another division would give other shares.", "zero_of_the_shifts": "The blank only adds HfO₂ to HfO₂, which should shift nothing, yet its vacuum step lies 0.26 ± 0.05 V from that of the stack with no layer, for an unknown cause. So the zero of these shifts is unsure by about that much, and those from the blank were mostly more negative than the measured ones.", "threshold_shift_of_all_cells_V": {"mean": -0.401, "standard_error": 0.072, "cells": 128, "mean_from_the_stack_with_no_layer": -0.137}, "r2SCAN": {"vacuum_step_hafnia_less_silica_eV": -0.186, "slab_gap_eV": 3.087, "highest_filled_state_shares": {"O": 0.95, "Si": 0.0, "Hf": 0.04, "W": 0.0, "Y": 0.01}, "lowest_empty_state_shares": {"O": 0.37, "Si": 0.0, "Hf": 0.04, "W": 0.57, "Y": 0.02}, "threshold_shift_V": -0.548, "largest_force_left_eV_per_angstrom": 0.112, "dopants": {"W": {"effective_coordination_number": 4.55, "oxygen_bond_angstrom": 1.838, "share_of_its_oxygens_on_Si": 0.1, "share_of_its_oxygens_on_Hf": 0.4}, "Y": {"effective_coordination_number": 5.55, "oxygen_bond_angstrom": 2.256, "share_of_its_oxygens_on_Si": 0.35, "share_of_its_oxygens_on_Hf": 0.52}}, "Si_O_Si_bridges": 43, "oxygens_on_one_Si": 9, "O_O_bonds": 0}, "structure_from_the_learned_potentials": {"cell_angstrom": [10.5, 10.5, 30.0], "elements": "O O Si O O O O O O O Si O O O Si Si O O Si Si O O Si Si O O Si O Si Si O Si Si Si Si Si O Si Si O Si O Si O O O O O Si O O O O O O Si O O O O O O O Si O O Si O O O O O O Hf Hf Hf O O O Hf O O O O O Hf O O O Hf Hf Hf O O O Hf O O O O O Hf O O O O O O O Hf O O O O Hf O Hf O O Hf Hf O O O Hf O O O O O Hf O Hf Hf Hf Hf O Hf O O O Hf O Hf O O W O O O O O Y O O O Y O Y Y O Y Y O W O O", "tags": "10100010110100101111011010000011100011111111101011110000100000100001011122112221211122111112122221211212212122121111121221112222222111121112222111111111111111111111111", "positions_angstrom": [[8.582, 8.57, 10.381], [10.096, 2.97, 6.338], [1.403, 10.21, 11.657], [10.276, 7.886, 8.461], [8.275, 9.634, 7.818], [0.673, 5.413, 7.58], [5.305, 0.977, 11.048], [6.567, 9.819, 5.673], [0.708, 6.23, 9.986], [4.582, 7.5, 12.466], [7.968, 6.648, 6.687], [7.304, 2.55, 18.394], [10.433, 0.871, 7.883], [6.603, 4.826, 8.679], [8.864, 4.01, 15.433], [10.237, 1.318, 6.328], [1.345, 4.131, 16.206], [8.018, 9.933, 12.54], [4.867, 2.365, 10.441], [1.313, 5.531, 11.28], [8.426, 7.992, 5.831], [0.722, 6.988, 14.862], [6.184, 3.881, 14.152], [3.906, 7.888, 8.237], [2.763, 6.232, 11.353], [9.047, 0.356, 5.704], [1.273, 0.52, 8.714], [5.052, 3.951, 6.858], [8.095, 9.594, 6.205], [8.754, 8.41, 8.77], [6.298, 3.182, 10.552], [3.439, 7.749, 11.319], [2.094, 2.514, 10.786], [2.573, 0.771, 6.174], [4.541, 2.48, 7.308], [5.128, 10.182, 6.338], [2.45, 8.913, 11.922], [5.903, 6.508, 12.429], [8.369, 8.471, 12.049], [7.149, 7.473, 12.419], [6.869, 4.67, 10.247], [5.938, 5.729, 11.008], [10.179, 6.453, 13.75], [0.962, 3.848, 10.896], [0.521, 5.576, 12.647], [2.347, 10.496, 7.609], [3.544, 3.168, 11.089], [4.578, 6.407, 8.088], [9.579, 3.538, 10.343], [9.304, 2.15, 10.992], [8.452, 4.681, 10.725], [6.97, 0.379, 16.831], [7.896, 7.128, 8.256], [5.435, 1.147, 7.02], [3.135, 2.264, 6.512], [9.962, 4.317, 7.3], [5.915, 5.407, 13.613], [4.354, 2.448, 8.915], [2.32, 7.533, 7.998], [6.473, 6.124, 6.33], [8.878, 5.3, 6.577], [1.109, 0.936, 5.493], [3.979, 8.217, 9.852], [0.96, 6.769, 8.474], [9.624, 3.639, 8.747], [4.681, 8.892, 7.224], [5.628, 5.337, 7.481], [1.747, 1.978, 9.306], [3.78, 10.468, 5.414], [0.363, 10.259, 12.844], [2.026, 1.243, 11.761], [1.063, 10.068, 10.023], [5.718, 5.789, 22.575], [6.973, 2.287, 24.156], [8.589, 4.089, 19.078], [6.077, 2.205, 20.433], [8.441, 5.791, 22.762], [5.719, 2.288, 22.574], [5.681, 0.538, 24.531], [3.136, 7.37, 19.013], [5.679, 7.544, 24.531], [1.791, 0.535, 20.769], [1.803, 7.545, 20.476], [7.368, 5.808, 18.872], [0.426, 4.04, 24.523], [9.557, 7.54, 23.05], [9.677, 7.698, 17.254], [9.785, 7.582, 20.848], [9.518, 9.508, 18.998], [0.444, 9.249, 17.141], [8.567, 0.769, 18.358], [6.975, 9.286, 24.156], [1.679, 9.484, 18.711], [3.193, 2.29, 22.771], [5.722, 9.285, 22.573], [9.556, 4.04, 23.048], [0.427, 0.539, 24.524], [9.86, 0.38, 16.739], [8.443, 9.289, 22.763], [4.688, 0.482, 20.915], [9.796, 4.052, 20.859], [4.305, 7.542, 23.061], [6.912, 8.694, 18.262], [8.123, 7.538, 24.58], [2.868, 4.04, 24.583], [7.114, 7.61, 20.634], [5.68, 4.042, 24.532], [9.887, 5.798, 19.011], [8.12, 4.04, 24.575], [1.718, 9.288, 24.156], [7.104, 3.964, 20.564], [0.426, 7.539, 24.524], [9.81, 0.584, 20.991], [4.546, 7.582, 20.871], [5.953, 5.785, 20.414], [5.082, 8.567, 15.897], [0.668, 2.26, 20.47], [0.469, 5.784, 22.567], [4.737, 2.393, 18.99], [1.719, 5.787, 24.155], [6.975, 5.79, 24.156], [1.968, 5.584, 18.784], [7.058, 0.41, 19.901], [4.579, 4.067, 20.915], [9.556, 0.54, 23.05], [3.191, 9.292, 22.771], [2.867, 0.54, 24.586], [3.192, 5.791, 22.769], [0.466, 2.288, 22.569], [8.122, 0.538, 24.578], [4.307, 0.54, 23.062], [9.748, 2.27, 18.959], [8.586, 7.485, 19.104], [0.51, 9.453, 20.496], [5.889, 9.194, 20.46], [4.308, 4.042, 23.059], [3.769, 3.738, 17.09], [3.281, 3.995, 19.27], [4.494, 5.825, 18.982], [0.468, 9.285, 22.569], [8.439, 2.289, 22.762], [1.72, 2.289, 24.155], [2.865, 7.54, 24.584], [0.734, 5.741, 20.521], [2.051, 2.391, 18.919], [9.552, 2.714, 14.813], [5.66, 9.597, 17.198], [9.564, 7.661, 12.851], [2.289, 2.418, 14.532], [3.121, 5.48, 14.673], [9.207, 5.407, 14.557], [1.555, 9.701, 15.528], [5.658, 2.455, 16.9], [4.518, 9.098, 18.772], [1.856, 4.045, 20.795], [6.83, 2.862, 13.146], [0.441, 5.898, 17.006], [9.193, 4.36, 16.994], [2.731, 7.855, 15.051], [0.464, 1.048, 14.65], [2.276, 7.506, 17.101], [3.246, 0.598, 19.15], [7.373, 1.325, 11.827], [4.855, 3.269, 14.866], [2.915, 3.867, 15.423], [4.445, 0.5, 17.094], [7.186, 3.909, 15.486]]}, "structure_after_r2SCAN": {"cell_angstrom": [10.5, 10.5, 30.0], "elements": "O O Si O O O O O O O Si O O O Si Si O O Si Si O O Si Si O O Si O Si Si O Si Si Si Si Si O Si Si O Si O Si O O O O O Si O O O O O O Si O O O O O O O Si O O Si O O O O O O Hf Hf Hf O O O Hf O O O O O Hf O O O Hf Hf Hf O O O Hf O O O O O Hf O O O O O O O Hf O O O O Hf O Hf O O Hf Hf O O O Hf O O O O O Hf O Hf Hf Hf Hf O Hf O O O Hf O Hf O O W O O O O O Y O O O Y O Y Y O Y Y O W O O", "tags": "10100010110100101111011010000011100011111111101011110000100000100001011122112221211122111112122221211212212122121111121221112222222111121112222111111111111111111111111", "positions_angstrom": [[8.562, 8.671, 10.342], [10.096, 2.97, 6.338], [1.41, 10.27, 11.646], [10.276, 7.886, 8.461], [8.275, 9.634, 7.818], [0.673, 5.413, 7.58], [5.305, 1.099, 11.099], [6.567, 9.819, 5.673], [0.718, 6.232, 9.978], [4.62, 7.66, 12.404], [7.968, 6.648, 6.687], [7.396, 2.942, 18.236], [10.433, 0.871, 7.883], [6.603, 4.826, 8.679], [8.956, 4.338, 15.315], [10.237, 1.318, 6.328], [1.431, 4.52, 15.973], [8.106, 10.107, 12.503], [4.85, 2.463, 10.451], [1.372, 5.57, 11.263], [8.426, 7.992, 5.831], [0.846, 7.297, 14.682], [6.292, 4.116, 14.066], [3.906, 7.888, 8.237], [2.816, 6.296, 11.284], [9.047, 0.356, 5.704], [1.273, 0.52, 8.714], [5.052, 3.951, 6.858], [8.095, 9.594, 6.205], [8.754, 8.41, 8.77], [6.229, 3.339, 10.607], [3.446, 7.828, 11.293], [2.09, 2.556, 10.758], [2.573, 0.771, 6.174], [4.541, 2.48, 7.308], [5.128, 10.182, 6.338], [2.443, 8.961, 11.94], [5.972, 6.722, 12.368], [8.428, 8.645, 12.006], [7.191, 7.709, 12.454], [6.879, 4.78, 10.251], [6.044, 5.964, 10.934], [10.291, 6.688, 13.638], [0.961, 3.884, 10.898], [0.592, 5.673, 12.624], [2.347, 10.496, 7.609], [3.512, 3.272, 11.038], [4.578, 6.407, 8.088], [9.576, 3.593, 10.344], [9.297, 2.207, 10.987], [8.467, 4.754, 10.7], [7.071, 0.788, 16.596], [7.896, 7.128, 8.256], [5.435, 1.147, 7.02], [3.135, 2.264, 6.512], [9.962, 4.317, 7.3], [6.01, 5.624, 13.529], [4.354, 2.448, 8.915], [2.32, 7.533, 7.998], [6.473, 6.124, 6.33], [8.878, 5.3, 6.577], [1.109, 0.936, 5.493], [3.975, 8.295, 9.824], [0.96, 6.769, 8.474], [9.624, 3.639, 8.747], [4.681, 8.892, 7.224], [5.628, 5.337, 7.481], [1.725, 1.999, 9.29], [3.78, 10.468, 5.414], [0.348, 10.418, 12.79], [2.115, 1.271, 11.717], [1.075, 10.078, 10.02], [5.816, 6.223, 22.354], [7.071, 2.721, 23.935], [8.681, 4.493, 18.904], [6.178, 2.616, 20.22], [8.539, 6.226, 22.54], [5.817, 2.722, 22.353], [5.779, 0.973, 24.31], [3.242, 7.793, 18.812], [5.777, 7.978, 24.31], [1.885, 0.957, 20.555], [1.9, 7.972, 20.259], [7.467, 6.21, 18.67], [0.524, 4.474, 24.302], [9.656, 7.974, 22.828], [9.806, 8.087, 17.036], [9.879, 8.009, 20.626], [9.614, 9.911, 18.769], [0.567, 9.631, 16.936], [8.676, 1.175, 18.138], [7.073, 9.72, 23.935], [1.79, 9.897, 18.505], [3.292, 2.724, 22.549], [5.82, 9.719, 22.352], [9.654, 4.474, 22.827], [0.525, 0.973, 24.302], [9.995, 0.774, 16.529], [8.541, 9.723, 22.541], [4.789, 0.912, 20.698], [9.898, 4.471, 20.646], [4.403, 7.976, 22.84], [7.032, 9.039, 17.926], [8.221, 7.972, 24.358], [2.966, 4.474, 24.362], [7.203, 8.051, 20.384], [5.778, 4.476, 24.31], [9.98, 6.214, 18.807], [8.218, 4.474, 24.354], [1.816, 9.723, 23.935], [7.194, 4.382, 20.374], [0.524, 7.974, 24.302], [9.892, 1.006, 20.759], [4.627, 8.007, 20.647], [6.046, 6.204, 20.193], [5.144, 9.003, 15.624], [0.77, 2.681, 20.253], [0.567, 6.218, 22.346], [4.821, 2.814, 18.801], [1.817, 6.222, 23.934], [7.073, 6.224, 23.935], [2.072, 6.012, 18.58], [7.135, 0.788, 19.648], [4.677, 4.506, 20.694], [9.654, 0.975, 22.829], [3.289, 9.726, 22.549], [2.965, 0.974, 24.364], [3.29, 6.225, 22.548], [0.564, 2.722, 22.347], [8.22, 0.972, 24.357], [4.405, 0.975, 22.841], [9.85, 2.67, 18.746], [8.682, 7.894, 18.872], [0.599, 9.877, 20.279], [5.974, 9.621, 20.269], [4.406, 4.476, 22.838], [3.843, 4.139, 16.883], [3.374, 4.418, 19.063], [4.597, 6.248, 18.754], [0.566, 9.719, 22.347], [8.537, 2.723, 22.541], [1.818, 2.723, 23.934], [2.964, 7.974, 24.363], [0.832, 6.171, 20.309], [2.145, 2.809, 18.705], [9.649, 3.068, 14.657], [5.771, 9.984, 16.947], [9.675, 7.815, 12.656], [2.358, 2.792, 14.299], [3.246, 5.819, 14.443], [9.252, 5.745, 14.459], [1.676, 10.072, 15.32], [5.738, 2.818, 16.755], [4.65, 9.501, 18.539], [1.956, 4.471, 20.58], [6.992, 3.104, 13.09], [0.557, 6.28, 16.835], [9.314, 4.714, 16.85], [2.849, 8.244, 14.851], [0.551, 1.395, 14.487], [2.367, 7.92, 16.894], [3.34, 1.013, 18.94], [7.367, 1.464, 11.86], [4.937, 3.513, 14.71], [3.002, 4.228, 15.212], [4.549, 0.897, 16.907], [7.282, 4.197, 15.397]]}, "run_times": ["melt and quench of 2 cells with the learned potential PET-MAD, 64 runs (167 atoms): 2,083 to 6,681 s each on 4 vCPUs (AMD EPYC, Intel Xeon).", "r²SCAN relaxation, 128 runs (167 atoms): 107 to 625 s each on 16 vCPUs (AMD EPYC, Intel Xeon).", "HSE06 single point, 4 runs (167 atoms): 434 to 575 s each on 16 vCPUs (AMD EPYC)."]}